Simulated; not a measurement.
{"formula": "MgAg2Au2Ga", "space_group": "Pmc2_1", "property": "Bader charges", "method": {"name": "r²SCAN, with Bader's analysis of the density", "program": "our DFT code", "known_error": "In our tests on over 100 crystals, our DFT code's and VASP's mean charges of an element differed by 0.01 e in the median, and by about 0.3 e at most, in perchlorates, where our DFT code's match a calculation with all the electrons."}, "notes": ["Sites are numbered by element in the order of the structure's list, and are given only where an element's atoms differ by 0.05 e or more.", "A Bader charge is not an oxidation state: in a salt it's usually smaller, and in an alloy it also counts how the atoms share the space.", "Our own script averages the atoms' charges, and gives any maximum of the density on a bond between two like atoms of a non-metal or metalloid to those atoms.", "Electrons between the atoms, as in an electride, count as an atom's unless the density has a maximum there.", "The values leave out spin–orbit coupling."], "values": {"mean_charges_e": {"Mg": 1.61, "Ag": 0.04, "Au": -1.07, "Ga": 0.46}, "charges_of_unlike_sites_e": {"Ag1": -0.03, "Ag2": 0.1, "Au1": -0.95, "Au2": -1.2}, "mean_basin_volumes_Å3": {"Mg": 5.9, "Ag": 17.7, "Au": 24.9, "Ga": 14.4}}, "structure": {"cell": {"a": 4.589, "b": 7.884, "c": 5.831}, "sites": [["Mg", "2a", 0, 0.0041, 0], ["Ag", "2a", 0, 0.3374, 0.2597], ["Ag", "2b", 0.5, 0.4891, 0.0024], ["Au", "2a", 0, 0.3124, 0.7602], ["Au", "2b", 0.5, 0.1393, 0.2538], ["Ga", "2b", 0.5, 0.1856, 0.7231]], "relaxed_in": "r²SCAN", "starting_structure": "a calculated one from the Alexandria database"}, "ground_state": {"method": "r²SCAN", "program": "our DFT code", "energy_above_hull_meV_per_atom": 55, "magnetic_order": "none"}, "run_times": {"this_property": ["Our DFT code, r²SCAN single point with Bader charges (12 atoms, 420 k-points): 67 s on 4 vCPUs (AMD EPYC)."]}}